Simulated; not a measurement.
{"formula": "PbS", "space_group": "Fm-3m", "property": "Seebeck coefficient against doping and temperature", "of": {"carriers": "electrons"}, "method": {"name": "Boltzmann equation at a constant relaxation time, on r²SCAN's bands with spin–orbit coupling and without rVV10", "program": "The DFT code and BoltzTraP2 26.3.1", "known_error": "In our tests on six undoped semimetals at 300 K, it had the wrong sign in four, and missed the measured coefficients by 9 to 177 μV/K. In our tests on 18 doped crystals with gaps under 1 eV in r²SCAN, it missed 76 measured coefficients by 24 μV/K in the median, and nine in ten by under 100."}, "notes": ["BoltzTraP2 interpolated the bands from 104 k-points that symmetry leaves distinct, and misses further points near the edges by about 1 meV.", "Each mass is that of one parabolic band with as many electrons and the same conductivity or Seebeck coefficient. Those are of the electrons alone, and count the undoped crystal's own among them.", "While one sign of carrier conducts, the coefficient depends on how the relaxation time changes with energy, and not on its length. The second set of values has scattering in proportion to the density of states, which in doped crystals missed measurements by more, nearly always falling short, and sometimes had the wrong sign.", "Doping only moves the Fermi level in the static crystal's bands, which is crude at 10²¹ per cm³. Phonon drag and polarons are left out, and whether the crystal can be so doped or so heated isn't calculated.", "The remaining notes are on the crystal's structure and ground state.", "The ground state's two gaps alone don't show whether spin–orbit coupling has inverted the bands.", "Without spin–orbit coupling, the gap in r²SCAN+rVV10 of a compound of Pb, Bi or Po can be far wider than the real one, as it is in PbTe and Bi₂Te₃.", "With spin–orbit coupling a gap in r²SCAN+rVV10 is usually too narrow, unless the bands are inverted, so it needn't be nearer the real one than the gap without."], "caution": "Some of these results are doubtful; see the notes after them.", "structure": {"cell": {"a": 5.941}, "sites": [["Pb", "4a", 0, 0, 0], ["S", "4b", 0.5, 0.5, 0.5]], "relaxed_in": "r²SCAN+rVV10", "starting_structure": "a measured one from the Crystallography Open Database"}, "values": {"net_doping_per_cm3": [1e+18, 1e+19, 1e+20, 1e+21], "seebeck_coefficient_microvolt_per_K": {"300 K": [-267, -132, -55, null], "600 K": [-53, -199, -108, null], "900 K": [-11, -113, -154, null]}, "seebeck_coefficient_with_scattering_by_density_of_states_microvolt_per_K": {"300 K": [-185, -58, -11, null], "600 K": [-27, -102, -30, null], "900 K": [-10, -51, -52, null]}, "conductivity_over_relaxation_time_1e18_per_ohm_m_s": {"300 K": [0.29, 2.3, 14, null], "600 K": [0.93, 2.0, 14, null], "900 K": [2.7, 3.1, 13, null]}, "undoped_seebeck_coefficient_microvolt_per_K": {"300 K": 5, "600 K": 3, "900 K": 3}, "undoped_seebeck_coefficient_with_scattering_by_density_of_states_microvolt_per_K": {"300 K": 8, "600 K": 3, "900 K": -4}, "undoped_conductivity_over_relaxation_time_1e18_per_ohm_m_s": {"300 K": 0.089, "600 K": 0.91, "900 K": 2.7}, "undoped_carriers_of_each_sign_per_cm3": {"300 K": 1.5e+17, "600 K": 2.3e+18, "900 K": 8.7e+18}, "fermi_level_above_the_conduction_band_bottom_eV": {"300 K": [-0.02, 0.06, 0.23, null], "600 K": [-0.06, 0.02, 0.21, null], "900 K": [-0.06, -0.02, 0.17, null]}, "conductivity_mass_in_electron_masses": {"300 K": [0.1, 0.12, 0.2, null], "600 K": [0.14, 0.15, 0.21, null], "900 K": [0.18, 0.18, 0.22, null]}, "seebeck_mass_in_electron_masses": {"300 K": [0.2, 0.24, 0.4, null], "600 K": [0.28, 0.3, 0.43, null], "900 K": [0.37, 0.37, 0.47, null]}, "highest_power_factor_over_relaxation_time_1e10_W_per_m_K2_s": {"300 K": 5.1, "600 K": 21, "900 K": 46}, "doping_at_that_power_factor_per_cm3": {"300 K": 6e+20, "600 K": 7e+20, "900 K": 7e+20}, "seebeck_coefficient_at_that_power_factor_microvolt_per_K": {"300 K": -29, "600 K": -57, "900 K": -84}, "with_a_coefficient_of_at_least_100_microvolt_per_K": {"highest_power_factor_over_relaxation_time_1e10_W_per_m_K2_s": {"300 K": 4.1, "600 K": 16, "900 K": 41}, "doping_at_that_power_factor_per_cm3": {"300 K": 2e+19, "600 K": 1e+20, "900 K": 4e+20}, "seebeck_coefficient_at_that_power_factor_microvolt_per_K": {"300 K": -101, "600 K": -101, "900 K": -101}}, "gap_of_these_bands_eV": 0.14}, "ground_state": {"method": "r²SCAN+rVV10", "program": "dft", "energy_above_hull_meV_per_atom": 0, "magnetic_order": "none"}, "notes_on_the_results": {"notes": ["The undoped crystal's own electrons and holes change the coefficient by 10 μV/K or more up to 10¹⁸ per cm³ at 300 K, up to 10¹⁹ at 600 K and up to 10¹⁹ at 900 K, and the second set's often at heavier doping and lower temperature too. Those values hang on the gap, and on giving electrons and holes the same relaxation time. r²SCAN usually makes a gap too narrow. HSE06 gives these bands a gap of 0.29 eV.", "The bands have a gap of 0.14 eV, against a gap of 0.63 eV without spin–orbit coupling. A narrow gap or an overlap can change much with the method, and these results with it.", "Within 0.3 eV of their bottom, the conduction bands have minima at L (4 valleys). Valleys with a barrier of under 15 meV between them count as one.", "The undoped values hang on the gap, and the coefficient above all on the assumption that electrons and holes have the same relaxation time. At 900 K the two sets disagree even in its sign, so the bands alone don't settle it.", "A null Seebeck coefficient at one doping is where the Fermi level would lie over 0.5 eV beyond the gap, which wasn't calculated.", "The highest power factor is sought among the dopings of 10¹⁷ to 10²¹ per cm³ that give the coefficient the carriers' own sign, and leave the Fermi level within 0.5 eV of the gap. At 300, 600 and 900 K it is still rising at one of those limits. At 300, 600 and 900 K its coefficient is under 100 μV/K in size, so the carriers' own conduction of heat would leave a poor thermoelectric."]}, "run_times": {"this_property": ["r²SCAN single point, 2 runs (2 atoms): 1 s (9×9×9 k-mesh) and 2 s (6×6×6 k-mesh) on 4 vCPUs (Intel Xeon).", "r²SCAN single point with band energies, 2 runs (2 atoms, 432 k-points): 1 s (bands at 12 k-points) and 5 s (bands at 97 k-points) on 4 vCPUs (Intel Xeon).", "r²SCAN+SOC single point with band energies, 4 runs (2 atoms, 7×7×7 k-mesh): from 4 s (bands at 8 k-points) to 9 s (bands at 35 k-points) on 4 vCPUs, summing to 28 s.", "BoltzTraP2, band interpolation and Boltzmann transport (2 atoms, 2 bands, 104 irreducible k-points): 12 s on 4 vCPUs (AMD EPYC).", "BoltzTraP2, band interpolation and search for valleys (2 atoms, 2 bands, 104 irreducible k-points): 11 s on 4 vCPUs (AMD EPYC).", "Together these used 4.0 vCPU-minutes."]}}